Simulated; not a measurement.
{"formula": "TlAgPuCl5", "space_group": "C2/c", "property": "orbital make-up of the electronic states", "method": {"name": "r²SCAN+U (U = 1 eV on Pu), with Löwdin's projections of the states", "program": "dft", "known_error": "We haven't tested it with a U on an f shell, and without a U another choice of orbitals often changes a share by 10 to 60% of itself, and typically moves a centre by 0.1 eV, or by 0.3 for an early metal's d and 0.7 for a metal's p."}, "notes": ["The DFT code projects the states on free atoms' orbitals, made orthogonal by Löwdin's method, and our own script averages over energy, so counts and shares are approximate.", "A shell's centre is the mean energy of the middle 80% of its filled states, over all its element's atoms, and its marks are the means around their 10% and 90% points. Its count includes its share of the bonds, so a formally empty shell has one too.", "Energies are from the valence-band top, and states are counted down to −12 eV, or −17 for Tl 6s, Tl 6p, Pu 6d and Cl 3p. A shell may have gaps between its marks, so its centre is a mean and needn't be a level. Weight in a distant band can pull a mark far out, and the centre too.", "The U lowers the filled states of the shell that it acts on and raises the empty ones, so these figures depend on its size.", "In reality the 5f states of Pu are much changed by spin–orbit coupling and by correlation, which are left out, so their figures are only a rough guide.", "The shares of the highest filled and the lowest empty state are means over any states that are degenerate with them. Those within 0.3 eV can differ, since a flatter band nearby can outweigh that state.", "The rest of the states lies in shells that aren't named, such as most elements' outer s, or in no orbital, as between the atoms. Most metals' empty p shells aren't projected on, so their neighbours' counts and shares take in part of that weight.", "The d shell of Pu is wide enough to take in part of the neighbours' states, so its weight in the filled states can be too high.", "These states are calculated without spin–orbit coupling, which would split Tl 6p.", "The remaining notes are on the crystal's structure and ground state.", "With spin–orbit coupling a gap in r²SCAN+U is usually too narrow, so it needn't be nearer the real one than the gap without.", "r²SCAN+U can choose the wrong magnetic order, or give one to a crystal that really has none."], "caution": "The crystal's structure or ground state is in some doubt; see the notes after the results.", "structure": {"cell": {"a": 8.638, "b": 12.125, "c": 9.927, "beta": 107.85}, "sites": [["Tl", "4e", 0, 0.3688, 0.25], ["Ag", "4e", 0, 0.6671, 0.25], ["Pu", "4a", 0, 0, 0], ["Cl", "4e", 0, 0.1007, 0.25], ["Cl", "8f", 0.1304, 0.1934, 0.6173], ["Cl", "8f", 0.1889, 0.4319, 0.9681]], "relaxed_in": "r²SCAN+U (U = 1 eV on Pu)", "starting_structure": "a calculated one from the Alexandria database"}, "values": {"filled_shells": {"Tl 6s": {"electrons_per_atom": 2.0, "centre_eV": -3.88, "lower_mark_eV": -5.1, "upper_mark_eV": -1.5}, "Tl 6p": {"electrons_per_atom": 0.6, "centre_eV": null, "lower_mark_eV": null, "upper_mark_eV": -1.9}, "Ag 4d": {"electrons_per_atom": 9.9, "centre_eV": -2.1, "lower_mark_eV": -3.7, "upper_mark_eV": -1.0}, "Pu 6d": {"electrons_per_atom": 1.7, "centre_eV": null, "lower_mark_eV": null, "upper_mark_eV": -2.0}, "Pu 5f": {"electrons_per_atom": 5.2, "centre_eV": -0.57, "lower_mark_eV": -2.2, "upper_mark_eV": 0.0}, "Cl 3p": {"electrons_per_atom": 5.4, "centre_eV": -2.83, "lower_mark_eV": -4.1, "upper_mark_eV": -1.3}}, "shares_within_0.3_eV_of_the_valence_band_top_percent": {"Pu 5f": 88, "Cl 3p": 9, "Ag 4d": 2, "the rest": 1}, "shares_within_0.3_eV_of_the_conduction_band_bottom_percent": {"Pu 5f": 92, "Cl 3p": 6, "the rest": 2}, "shares_of_the_highest_filled_state_percent": {"Pu 5f": 97, "Cl 3p": 2}, "shares_of_the_lowest_empty_state_percent": {"Pu 5f": 94, "Cl 3p": 4, "the rest": 2}, "other_spins_edge_below_the_valence_band_top_eV": 0.76, "other_spins_edge_above_the_conduction_band_bottom_eV": 1.56, "top_and_bottom_have_opposite_spins": false}, "ground_state": {"method": "r²SCAN+U", "program": "dft", "energy_above_hull_meV_per_atom": 53, "magnetic_order": "ferromagnetic", "kind_of_order_is_decided_in_this_method": false}, "notes_on_the_results": {"notes": ["Part of Tl 6p lies far down, among the s bands, which pull its lower mark down to −14.9 eV, and can pull its centre too, which comes out at −4.96 eV, so neither is given as a value.", "Part of Pu 6d lies far down, among the s bands, which pull its lower mark down to −15.0 eV, and can pull its centre too, which comes out at −5.90 eV, so neither is given as a value.", "The remaining notes are on the crystal's structure and ground state.", "The ground state's moments on plutonium are the spins alone, without the orbital moments that spin–orbit coupling brings. The real moments on plutonium, and their order, may be quite different, or they may vanish.", "The magnetic order is undecided, since the lowest states are too close to rank with confidence.", "The electrons with a U may settle in several states, and this is the lowest that a search found in this cell."]}, "run_times": {"this_property": ["r²SCAN+U single point with density of states (16 atoms, 48 k-points, 384-point k-mesh for the density of states, spin-polarised): 85 s on 16 vCPUs (AMD EPYC)."]}}